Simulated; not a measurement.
{"material": "amorphous SiO₂/largely crystalline HfO₂ with an oxide layer of 75% Al and 25% La", "family": "dipole layers between amorphous silica and largely crystalline hafnia", "design": {"dopant": "Al", "codopant": "La", "share": 25}, "added_cations_1e14_per_cm2": {"Al": 5.44, "La": 1.81}, "method": "Learned potentials made this structure. NEP89 quenched the two films, and PET-MAD relaxed them, and then, with every mass set to 25 u, melted the middle of the stack at 5000 K, held it at 3200 K for 4.5 ps, cooled it to 1400 K in 9 ps and then to 100 K, and relaxed it. r²SCAN at 500 eV (PAW, Γ point, dipole correction) then relaxed it for up to 12 steps, towards 0.12 eV/Å. Atoms tagged 0 stayed where the potentials put them, and those tagged 2 moved as one body. The undoped stacks' and crystalline oxides' values were calculated beforehand in the DFT code, with the same PAW files. A threshold shift is the vacuum step of a blank, which is the same stack with a layer of HfO₂, less this stack's.", "check_against_measurements": "This method missed its check: for six elements, differences between mean shifts were 0.32 V off, where 0.25 was allowed and predicting no change gives 0.44. That supports a large change's direction, and not its size. The other quantities are unchecked. Measured with Al alone, in other stacks: +40 mV for each 10¹⁴/cm² (Suarez-Segovia et al., IEEE Electron Device Letters), and +0.12 V for 0.56 nm of its oxide (Zheng et al., IEEE Transactions on Electron Devices, 2022).", "limits": "There is no silicon channel, gate metal or fixed charge, and the layer was put at the interface by hand. The potentials have no explicit long-range electrostatics. PET-MAD's energies favour large dipoles more than r²SCAN's do, so it probably exaggerates differences between layers. The slab's free faces can set its gap. The melt's height is fixed by an assumed volume for each oxide, which the added thickness mostly repeats.", "note": "This is one small glass. Its step scatters from glass to glass by 0.6 to 1.2 V, depending on the layer, so only the mean of many is a prediction. A state's shares are as the DFT code divides it among the atoms, and another division would give other shares.", "zero_of_the_shifts": "The blank only adds HfO₂ to HfO₂, which should shift nothing, yet its vacuum step lies 0.26 ± 0.05 V from that of the stack with no layer, for an unknown cause. So the zero of these shifts is unsure by about that much, and those from the blank were mostly more negative than the measured ones. This layer's mean shift is negative from the blank and positive from the stack with no layer, so the calculation doesn't show which way it moves a threshold.", "threshold_shift_of_all_cells_V": {"mean": -0.22, "standard_error": 0.081, "cells": 126, "mean_from_the_stack_with_no_layer": 0.052}, "r2SCAN": {"vacuum_step_hafnia_less_silica_eV": -1.095, "slab_gap_eV": 3.779, "highest_filled_state_shares": {"O": 0.95, "Si": 0.0, "Hf": 0.05, "Al": 0.0, "La": 0.0}, "lowest_empty_state_shares": {"O": 0.4, "Si": 0.0, "Hf": 0.59, "Al": 0.0, "La": 0.0}, "threshold_shift_V": 0.129, "largest_force_left_eV_per_angstrom": 0.116, "dopants": {"Al": {"effective_coordination_number": 4.22, "oxygen_bond_angstrom": 1.794, "share_of_its_oxygens_on_Si": 0.45, "share_of_its_oxygens_on_Hf": 0.5}, "La": {"effective_coordination_number": 5.28, "oxygen_bond_angstrom": 2.434, "share_of_its_oxygens_on_Si": 0.69, "share_of_its_oxygens_on_Hf": 0.38}}, "Si_O_Si_bridges": 41, "oxygens_on_one_Si": 14, "O_O_bonds": 0}, "HSE06_on_that_structure": {"vacuum_step_hafnia_less_silica_eV": -1.214, "slab_gap_eV": 4.823}, "structure_from_the_learned_potentials": {"cell_angstrom": [10.5, 10.5, 29.0], "elements": "O Si Si Si O O O Si O O O O O O O Si O O Si Si O O Si O O Si O O Si O Si O Si O Si O O O Si O O O O O Si Si O O O Si O O O O Si O O Si O O O O O Si O Si O Si Si Si O O O O Hf O O O Hf Hf O Hf O Hf Hf O O Hf O O O O Hf O O O O Hf Hf O O O Hf O O Hf O O O O Hf O Hf Hf O O Hf Hf Hf O O O O O O O O O Hf O O Hf Hf Hf Hf O O O O Hf O O O O O Al O La Al O Al Al Al La O O O O O O O O Al O", "tags": "00010101100101010011101101110001011110000001000010010101011110101100010112121211111222221212111212222222112122211212121121221211112122121122211111111111111111111111", "positions_angstrom": [[7.743, 0.365, 5.717], [9.655, 6.299, 8.336], [7.18, 1.645, 6.592], [8.988, 7.067, 11.513], [1.966, 5.513, 5.919], [3.009, 3.841, 9.997], [10.245, 7.582, 7.55], [2.341, 9.449, 10.458], [0.937, 10.214, 10.747], [6.762, 8.245, 5.522], [7.498, 1.3, 8.17], [9.841, 1.83, 10.891], [8.402, 5.485, 7.685], [5.954, 10.067, 12.373], [0.429, 5.288, 8.257], [10.282, 0.415, 14.242], [3.124, 0.401, 6.943], [3.268, 7.054, 7.681], [0.962, 8.522, 12.696], [3.331, 2.812, 11.285], [8.306, 5.892, 12.309], [9.973, 4.476, 5.965], [5.261, 6.532, 11.117], [4.361, 6.73, 12.476], [5.882, 6.712, 7.51], [6.253, 2.05, 15.849], [6.101, 7.887, 10.841], [7.327, 10.171, 10.235], [1.796, 0.036, 7.813], [5.55, 1.588, 6.392], [4.544, 6.226, 8.268], [2.072, 8.201, 11.484], [3.195, 3.532, 8.36], [9.302, 6.73, 9.9], [9.28, 2.405, 12.371], [9.079, 1.17, 13.477], [7.877, 3.132, 12.218], [1.057, 1.199, 8.708], [6.973, 10.341, 8.719], [4.412, 6.795, 5.383], [4.245, 4.676, 7.885], [9.366, 8.758, 5.531], [4.045, 2.17, 8.468], [6.061, 5.161, 11.069], [7.913, 9.271, 6.111], [8.308, 4.665, 6.288], [7.144, 5.593, 5.484], [2.264, 9.379, 8.859], [3.41, 3.824, 12.568], [2.872, 6.86, 6.103], [5.365, 10.351, 8.361], [4.263, 6.493, 9.836], [7.734, 9.245, 7.76], [3.748, 10.027, 10.927], [6.051, 6.814, 5.898], [1.947, 1.975, 11.202], [7.751, 3.126, 6.262], [6.895, 9.162, 11.416], [0.353, 9.938, 13.075], [1.235, 5.243, 14.013], [0.842, 1.5, 14.825], [1.903, 3.441, 7.348], [10.457, 7.318, 12.224], [0.908, 4.65, 6.825], [1.677, 8.069, 14.06], [4.501, 0.312, 12.162], [0.64, 10.018, 6.842], [0.274, 8.526, 6.351], [4.538, 0.976, 7.51], [0.75, 1.267, 10.35], [1.712, 7.989, 5.713], [10.127, 9.871, 15.52], [5.353, 2.043, 17.246], [2.227, 5.75, 21.796], [5.722, 2.289, 19.22], [10.2, 2.255, 21.589], [7.795, 8.917, 17.578], [2.228, 9.251, 21.799], [1.651, 7.816, 18.244], [1.917, 5.357, 15.89], [6.176, 0.437, 19.981], [8.846, 3.738, 17.105], [6.432, 0.469, 15.481], [3.694, 9.249, 23.196], [6.358, 0.506, 22.094], [7.473, 2.258, 21.797], [4.945, 5.756, 21.612], [6.358, 7.504, 22.095], [3.983, 3.558, 19.27], [4.988, 0.503, 23.569], [7.613, 2.508, 18.586], [7.804, 4.006, 23.613], [6.389, 9.157, 16.228], [9.798, 1.858, 17.659], [5.867, 7.794, 14.928], [7.47, 9.256, 21.799], [10.493, 9.041, 18.521], [3.693, 2.249, 23.196], [8.95, 2.255, 23.177], [10.243, 7.505, 23.544], [7.802, 0.507, 23.612], [10.199, 5.754, 21.589], [3.692, 5.75, 23.194], [4.945, 9.255, 21.613], [0.81, 0.96, 19.73], [9.27, 2.064, 19.646], [2.545, 7.499, 23.612], [8.806, 6.834, 19.515], [2.546, 4.0, 23.612], [4.989, 7.501, 23.569], [1.114, 0.5, 22.077], [6.438, 4.105, 20.056], [2.44, 2.232, 19.419], [1.114, 4.0, 22.074], [2.054, 1.71, 17.55], [2.545, 0.499, 23.617], [0.538, 0.349, 17.7], [8.95, 5.754, 23.177], [6.917, 5.844, 19.117], [2.409, 5.812, 17.876], [10.244, 4.001, 23.545], [7.663, 5.3, 17.408], [10.241, 0.504, 23.545], [4.989, 4.003, 23.57], [6.481, 7.888, 19.896], [4.946, 2.256, 21.613], [5.026, 5.99, 18.646], [4.928, 9.447, 17.461], [3.419, 5.496, 19.571], [0.975, 6.89, 19.867], [2.228, 2.248, 21.798], [8.469, 8.862, 19.392], [1.113, 7.501, 22.074], [8.949, 9.254, 23.177], [4.754, 9.447, 19.448], [7.472, 5.755, 21.797], [2.605, 3.405, 15.137], [1.544, 4.047, 20.037], [7.804, 7.504, 23.611], [6.358, 4.005, 22.095], [10.199, 9.254, 21.589], [3.296, 8.019, 19.366], [8.742, 0.251, 19.873], [3.718, 0.702, 19.54], [0.869, 7.106, 16.412], [10.132, 5.712, 19.798], [1.929, 9.511, 16.754], [2.007, 5.696, 12.072], [7.071, 4.65, 12.412], [5.876, 4.906, 13.76], [0.824, 3.319, 14.503], [4.237, 3.987, 14.238], [5.104, 6.484, 14.13], [3.339, 1.061, 15.641], [5.108, 2.57, 14.802], [7.619, 2.873, 15.812], [3.783, 5.641, 14.991], [0.126, 4.11, 16.039], [3.665, 0.318, 13.512], [9.557, 4.208, 19.11], [4.603, 1.828, 11.474], [10.482, 3.312, 12.956], [0.936, 8.619, 15.547], [8.3, 8.514, 11.886]]}, "structure_after_r2SCAN": {"cell_angstrom": [10.5, 10.5, 29.0], "elements": "O Si Si Si O O O Si O O O O O O O Si O O Si Si O O Si O O Si O O Si O Si O Si O Si O O O Si O O O O O Si Si O O O Si O O O O Si O O Si O O O O O Si O Si O Si Si Si O O O O Hf O O O Hf Hf O Hf O Hf Hf O O Hf O O O O Hf O O O O Hf Hf O O O Hf O O Hf O O O O Hf O Hf Hf O O Hf Hf Hf O O O O O O O O O Hf O O Hf Hf Hf Hf O O O O Hf O O O O O Al O La Al O Al Al Al La O O O O O O O O Al O", "tags": "00010101100101010011101101110001011110000001000010010101011110101100010112121211111222221212111212222222112122211212121121221211112122121122211111111111111111111111", "positions_angstrom": [[7.743, 0.365, 5.717], [9.655, 6.299, 8.336], [7.18, 1.645, 6.592], [9.015, 6.898, 11.503], [1.966, 5.513, 5.919], [3.05, 3.791, 10.004], [10.245, 7.582, 7.55], [2.376, 9.329, 10.442], [1.034, 10.16, 10.778], [6.762, 8.245, 5.522], [7.498, 1.3, 8.17], [9.858, 1.661, 10.884], [8.402, 5.485, 7.685], [6.018, 9.887, 12.323], [0.429, 5.288, 8.257], [10.387, 0.09, 14.195], [3.124, 0.401, 6.943], [3.268, 7.054, 7.681], [1.007, 8.223, 12.614], [3.425, 2.661, 11.211], [8.302, 5.708, 12.238], [9.973, 4.476, 5.965], [5.389, 6.378, 11.063], [4.537, 6.552, 12.452], [5.882, 6.712, 7.51], [6.493, 1.658, 15.663], [6.264, 7.708, 10.776], [7.372, 10.069, 10.212], [1.796, 0.036, 7.813], [5.55, 1.588, 6.392], [4.544, 6.226, 8.268], [2.055, 8.01, 11.345], [3.195, 3.532, 8.36], [9.292, 6.695, 9.877], [9.31, 2.127, 12.401], [9.15, 0.841, 13.46], [7.917, 2.869, 12.214], [1.057, 1.199, 8.708], [6.973, 10.341, 8.719], [4.412, 6.795, 5.383], [4.245, 4.676, 7.885], [9.366, 8.758, 5.531], [4.045, 2.17, 8.468], [6.119, 4.97, 10.957], [7.913, 9.271, 6.111], [8.308, 4.665, 6.288], [7.144, 5.593, 5.484], [2.264, 9.379, 8.859], [3.591, 3.604, 12.517], [2.872, 6.86, 6.103], [5.365, 10.351, 8.361], [4.315, 6.449, 9.842], [7.734, 9.245, 7.76], [3.843, 9.768, 10.864], [6.051, 6.814, 5.898], [1.995, 1.914, 11.172], [7.751, 3.126, 6.262], [6.994, 9.014, 11.376], [0.371, 9.604, 13.006], [1.405, 4.863, 13.94], [0.998, 1.138, 14.732], [1.903, 3.441, 7.348], [10.505, 7.014, 12.189], [0.908, 4.65, 6.825], [1.811, 7.732, 13.913], [4.576, 0.124, 12.05], [0.64, 10.018, 6.842], [0.274, 8.526, 6.351], [4.538, 0.976, 7.51], [0.793, 1.188, 10.352], [1.712, 7.989, 5.713], [10.317, 9.511, 15.47], [5.622, 1.627, 17.08], [2.543, 5.268, 21.628], [5.996, 1.809, 19.058], [10.516, 1.773, 21.421], [8.077, 8.514, 17.435], [2.544, 8.769, 21.631], [1.943, 7.386, 18.113], [2.11, 4.945, 15.823], [6.505, -0.046, 19.815], [9.088, 3.278, 16.985], [6.636, 0.074, 15.295], [4.009, 8.767, 23.028], [6.674, 0.024, 21.926], [7.789, 1.776, 21.629], [5.261, 5.274, 21.444], [6.674, 7.022, 21.927], [4.276, 3.097, 19.11], [5.304, 0.021, 23.401], [7.884, 2.028, 18.431], [8.119, 3.524, 23.445], [6.681, 8.782, 16.089], [10.069, 1.421, 17.544], [6.151, 7.421, 14.814], [7.786, 8.774, 21.631], [10.769, 8.579, 18.393], [4.009, 1.767, 23.028], [9.266, 1.772, 23.009], [10.558, 7.023, 23.376], [8.118, 0.025, 23.444], [10.514, 5.272, 21.421], [4.008, 5.268, 23.026], [5.261, 8.773, 21.445], [1.132, 0.481, 19.6], [9.525, 1.608, 19.518], [2.861, 7.017, 23.445], [9.094, 6.38, 19.383], [2.861, 3.518, 23.444], [5.304, 7.019, 23.402], [1.429, 0.018, 21.909], [6.73, 3.625, 19.894], [2.736, 1.768, 19.272], [1.429, 3.517, 21.906], [2.292, 1.287, 17.418], [2.861, 0.017, 23.449], [0.786, -0.095, 17.586], [9.266, 5.271, 23.009], [7.196, 5.382, 18.982], [2.68, 5.391, 17.752], [10.559, 3.519, 23.377], [7.93, 4.848, 17.281], [10.556, 0.022, 23.377], [5.304, 3.521, 23.402], [6.761, 7.433, 19.727], [5.262, 1.774, 21.445], [5.308, 5.532, 18.497], [5.192, 9.039, 17.282], [3.715, 5.018, 19.423], [1.272, 6.427, 19.718], [2.544, 1.766, 21.63], [8.761, 8.405, 19.242], [1.428, 7.019, 21.906], [9.265, 8.772, 23.009], [5.078, 8.979, 19.273], [7.788, 5.273, 21.63], [2.823, 3.018, 15.035], [1.838, 3.578, 19.871], [8.119, 7.022, 23.443], [6.674, 3.523, 21.927], [10.514, 8.772, 21.421], [3.587, 7.604, 19.216], [9.076, -0.219, 19.749], [4.067, 0.271, 19.348], [1.113, 6.715, 16.288], [10.418, 5.257, 19.641], [2.173, 9.104, 16.614], [2.236, 5.522, 12.098], [7.134, 4.402, 12.291], [5.993, 4.593, 13.656], [1.018, 2.944, 14.424], [4.42, 3.649, 14.166], [5.272, 6.162, 14.073], [3.604, 0.663, 15.569], [5.334, 2.224, 14.662], [7.88, 2.444, 15.658], [3.944, 5.317, 14.906], [0.378, 3.702, 15.997], [3.702, 0.156, 13.368], [9.812, 3.749, 18.997], [4.661, 1.614, 11.301], [10.513, 2.994, 13.005], [1.122, 8.239, 15.445], [8.388, 8.372, 11.894]]}, "run_times": ["melt and quench of 2 cells with the learned potential PET-MAD, 64 runs (164 atoms): 3,128 to 5,920 s each on 4 vCPUs (AMD EPYC).", "r²SCAN relaxation, 128 runs (164 atoms): 128 to 1,549 s each on 16 vCPUs (AMD EPYC, Intel Xeon).", "HSE06 single point, 4 runs (164 atoms): 584 to 747 s each on 16 vCPUs (Intel Xeon)."]}